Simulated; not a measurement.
{"title": "HF splitting its H–F bond, from starts over Mo and S, on a free monolayer of MoS₂, with one top S in 16 missing", "sort": "an etchant's dissociation", "process": "chemical etching, by neutral molecules or atoms in a vacuum, with no ions, light or solvent", "equation": "the surface + HF(g) → F (on 1 Mo) + H (on 2 Mo)", "notation": "A star marks an atom that is bound to the rest of the solid, a dot a dangling bond, and (g) one molecule or atom in the gas.", "surface": "a free monolayer of MoS₂, with one top S in 16 missing.", "molecules": ["HF, hydrogen fluoride"], "series": [{"series": "A molecule parts over two of the surface's atoms (the proton's relay: none; the surface: a free monolayer of MoS₂, with one top S in 16 missing; the atoms to which its halves are drawn: Mo and S)", "what_changes": "the etchant", "here": "HF"}, {"series": "A molecule parts over two of the surface's atoms (the etchant: HF; the proton's relay: none; the atoms to which its halves are drawn: a cation and S)", "what_changes": "the surface and its site", "here": "a free monolayer of MoS₂, with one top S in 16 missing; Mo and S"}], "method": {"slab": "The sheet has the bulk crystal's lattice, and one atom is held so that it can't drift. For this record DFT relaxed all but the 1 held atoms of the slab's 47 (Mo₁₆S₃₁), in a periodic cell of 12.69 by 12.69 Å at 120° (1.40 nm²) that is 17.5 Å high. The cell's sides and the held atoms' places were set beforehand, with our DFT code, another plane-wave PAW code.", "dft": "Plane-wave PAW DFT in VASP 6.6.1, with a cutoff of 500 eV, a 2×2 mesh of k-points shifted from Γ by 0.5 and 0.5 of a step, Gaussian smearing of 0.01 eV and a dipole correction. Each gas is one molecule in a box, at the same cutoff. The PAW datasets are VASP's F_GW_new, H_GW, Mo_sv_GW and S_h, whose projectors are applied in real space on slabs. Structures were converged on r²SCAN+rVV10's own forces, to 0.03 eV/Å unless a doubt says otherwise, by our optimiser, in which a learned potential only chooses the next point. Each energy is then a single point from a fresh start, with its total moment held at a whole number. Where a closed shell on a slab had orbitals that polarise easily, or a narrow gap, a start with opposed moments was tried too, and a triplet if that won, if the gap was narrow or, in r²SCAN+rVV10, if one atom had filled and empty levels close together. A molecule with a small gap was tried at other total moments. Other methods began from r²SCAN+rVV10's moments, and on a slab kept an open shell's total. The lowest state is given, and that search can miss a lower one. The values in HSE06-D3(BJ), rev-vdW-DF2 and RPBE are such single points on r²SCAN+rVV10's structures, and not those methods' own minima or saddles. RPBE has no dispersion term, so can put a state that dispersion binds, as it does a large adsorbed molecule, far too high. Short launches in RPBE start each run, seed its spins, and print the charges of r²SCAN+rVV10's orbitals, which they then hold still. Their energies and forces, of which VASP can warn, aren't used. HSE06's exact exchange is on VASP's coarser grid (PRECFOCK = Fast), which by an estimate puts about 1% of such cases off by 0.02 to 0.05 eV, or over 10% of a small value.", "search": "Paths were searched with the potential PET-MAD (PET-MAD-S 1.6, learned from r²SCAN without spin), with D3(BJ) added. From 11 choices of reacting atoms it relaxed 105 poses with the bonds half made, tried to climb from 11 of them to saddles, and drove the bonds from 10 other starts, and found 16 paths, repeats included. The choices were of these sorts: over two bonded atoms; over two atoms that aren't bonded. 4 of the lowest paths were then tried in DFT. The record gives one that runs downhill from the gas if there is one, and otherwise the lowest, preferring those without side reactions. Each saddle has a negative curvature in DFT, and was followed down on both sides. A lower path, or another reaction altogether, may exist. Any barrier between the gas and the path's start wasn't searched for in DFT. Beside those counts, a second search from 26 new starts, with another learned potential, offered DFT two further paths. The path that is given came from it.", "zero_point_terms": "They are harmonic, from the vibrations of 11 atoms at and around the reacting bonds, with all the others held. DFT's are from central differences of 0.03 Å, which soften the turning of an X–H, so that a free H₂'s or HF's reads up to about 200i cm⁻¹. "}, "known_errors": ["This sort of step hasn't been checked against measurements. Where 17 saddles from the same search were set against experiments, mostly for small molecules on silicon and metals, r²SCAN+rVV10's energy from the gas was off by 0.38 eV on average (70% of their mean size), and too low in 16. These checks, and any counts of repeated searches, are from calculations in our DFT code, another code. The quickest 26 of 28 steps that were searched afresh in both codes had the same sort of outcome, though in one a search found only a part of the path. Their r²SCAN+rVV10 barriers and other energies differed by a mean 0.018 eV (under 2%), and by at most 0.05 eV but for two reaction energies (0.13 and 0.28 eV), whose searches probably found different products. The other 2 weren't compared.", "In a random 44 steps with a whole barrier, a harder search from another seed moved that by a mean 0.04 eV (3%), and lowered no highest saddle by over 0.05 eV, but in two it found only a barrier 0.3 or 0.5 eV (5 or 48%) higher. Of eight with a partial or stray path, it lowered one by 1.05 eV (75% of those barriers' mean). Of 11 with no barrier, it gave a saddle in one. ", "Energies are electronic ones, extrapolated to no smearing, with no zero-point, thermal or entropy terms and no spin–orbit coupling. They hold for this slab and coverage, and the slab's size wasn't varied for this case."], "reacting_bonds": {"mechanism_searched": "The molecule's F is drawn towards Mo, but may end elsewhere. Its H is drawn towards S, but may end elsewhere.", "site_and_mechanism": "over two atoms that aren't bonded", "bonds_to_break": ["F48–H49"], "pairs_that_the_search_drew_together": ["Mo20–F48", "S43–H49"]}, "outcome": "One saddle was found on the path.", "values": [{"quantity": "barrier", "definition": "The energy of the saddle less that of the path's start.", "eV": {"r²SCAN+rVV10": 0.5, "HSE06-D3(BJ)": 0.65, "rev-vdW-DF2": 0.49, "RPBE": 0.87}, "agreement": "The slab's 3 methods with dispersion span 0.16 eV, or 32% of r²SCAN+rVV10's value.", "zero_point_term_to_add_eV": {"r²SCAN+rVV10": -0.12}}, {"quantity": "saddle's energy from the gas", "definition": "The energy of the saddle less that of the reactants apart. It's negative where the saddle lies below the gas's level.", "eV": {"r²SCAN+rVV10": 0.27, "HSE06-D3(BJ)": 0.43, "rev-vdW-DF2": 0.29, "RPBE": 0.9}, "agreement": "The slab's 3 methods with dispersion agree on the sign, and span 0.16 eV, or 59% of r²SCAN+rVV10's value. RPBE, without dispersion, has the same sign as r²SCAN+rVV10.", "zero_point_term_to_add_eV": {"r²SCAN+rVV10": -0.09}}, {"quantity": "reverse barrier", "definition": "The energy of the saddle less that of the path's end.", "eV": {"r²SCAN+rVV10": 0.41, "HSE06-D3(BJ)": 0.41, "rev-vdW-DF2": 0.37, "RPBE": 0.29}, "agreement": "The slab's 3 methods with dispersion span 0.04 eV, or 10% of r²SCAN+rVV10's value.", "zero_point_term_to_add_eV": {"r²SCAN+rVV10": -0.11}}, {"quantity": "adsorption energy", "definition": "The energy of the path's start less that of the reactants apart. It's negative where the gas binds, before it reacts. Only places near the reacting sites were searched.", "eV": {"r²SCAN+rVV10": -0.23, "HSE06-D3(BJ)": -0.23, "rev-vdW-DF2": -0.2, "RPBE": 0.03}, "agreement": "The slab's 3 methods with dispersion agree on the sign, and span 0.03 eV, or 13% of r²SCAN+rVV10's value.", "zero_point_term_to_add_eV": {"r²SCAN+rVV10": 0.03}}, {"quantity": "reaction energy", "definition": "The energy of the path's end less that of the reactants apart. It's negative where the step releases energy. The product is the minimum in which this path ends, and may not be the lowest.", "eV": {"r²SCAN+rVV10": -0.14, "HSE06-D3(BJ)": 0.01, "rev-vdW-DF2": -0.08, "RPBE": 0.61}, "agreement": "The slab's 3 methods with dispersion lie on both sides of zero, and span 0.15 eV, or 107% of r²SCAN+rVV10's value. RPBE, without dispersion, has the opposite sign to r²SCAN+rVV10.", "zero_point_term_to_add_eV": {"r²SCAN+rVV10": 0.02}}], "rate_constants": {"about": "log₁₀ of rates in s⁻¹ over one saddle at one site, by harmonic transition-state theory. Each takes its method's energies, and r²SCAN+rVV10's quantum vibrations of the atoms that the zero-point terms cover, with those under 50 cm⁻¹ raised to that. The spread is that of the methods with dispersion. It isn't the whole error, since tunnelling, other paths, anharmonic motion and the other atoms' entropy are left out. None is given where a barrier is too low for the theory, or from a molecule that the method binds by under 3kT. They haven't been checked against measurements, and aren't rates of growth or etching.", "tables": [{"of": "From the gas over the saddle. It's for a free site and an ideal gas at 1 Torr, and holds while adsorbed molecules mostly desorb again. None is given where they would mostly fill the site.", "rates": [{"celsius": 25, "log10_per_second": {"r²SCAN+rVV10": -0.2, "HSE06-D3(BJ)": -2.8, "rev-vdW-DF2": -0.5, "RPBE": -10.7}, "spread_in_decades": 2.6}, {"celsius": 250, "log10_per_second": {"r²SCAN+rVV10": 1.0, "HSE06-D3(BJ)": -0.5, "rev-vdW-DF2": 0.9, "RPBE": -5.0}, "spread_in_decades": 1.5}, {"celsius": 600, "log10_per_second": {"r²SCAN+rVV10": 1.8, "HSE06-D3(BJ)": 0.9, "rev-vdW-DF2": 1.7, "RPBE": -1.8}, "spread_in_decades": 0.9}]}, {"of": "From the path's start over the saddle. The molecule can desorb instead, so this doesn't rank gases by how readily they react.", "rates": [{"celsius": 25, "log10_per_second": {"r²SCAN+rVV10": 4.8, "HSE06-D3(BJ)": 2.3, "rev-vdW-DF2": 5.1, "RPBE": null}, "spread_in_decades": 2.8}, {"celsius": 250, "log10_per_second": {"r²SCAN+rVV10": 7.4, "HSE06-D3(BJ)": 6.0, "rev-vdW-DF2": 7.6, "RPBE": null}, "spread_in_decades": 1.6}]}, {"of": "Backwards from the path's end over the saddle.", "rates": [{"celsius": 25, "log10_per_second": {"r²SCAN+rVV10": 7.6, "HSE06-D3(BJ)": 7.5, "rev-vdW-DF2": 8.2, "RPBE": 9.6}, "spread_in_decades": 0.7}, {"celsius": 250, "log10_per_second": {"r²SCAN+rVV10": 10.0, "HSE06-D3(BJ)": 10.0, "rev-vdW-DF2": 10.4, "RPBE": 11.2}, "spread_in_decades": 0.4}, {"celsius": 600, "log10_per_second": {"r²SCAN+rVV10": 11.4, "HSE06-D3(BJ)": 11.4, "rev-vdW-DF2": 11.6, "RPBE": 12.1}, "spread_in_decades": 0.2}]}]}, "notes": ["A separate search over sites and conformers found no product of this equation alone that lies more than 0.05 eV below this path's."], "states": {"about": "All of these are r²SCAN+rVV10's, unless a key names another method. An atom's number is its place in the cell, and a bonded neighbour is any atom within about 1.3 times the sum of the covalent radii, which at a saddle can be a mere contact. Energies count from the surface before the step, with any arriving gas far away. An imaginary wavenumber is from DFT's curvature along a direction that the optimiser's model gave, so its size is roughly a lower limit. Stiff vibrations are the harmonic ones above 1300 cm⁻¹, of the atoms around the reacting bonds alone. A slab's gap and edges are those of the whole thin slab at its k-points, surface states and underside included, so they aren't the material's own. Those points omit Γ, so they can overstate even the slab's gap, and serve only to compare states. Where a molecule has no bound empty level, its LUMO is a state of its box. The dipole is the whole cell's, and is positive where its positive end is on top. Bader's charges are from VASP's smooth valence density, in basins that critic2 found, and in tests lay up to 0.23 e from those of our DFT code (about 6% of Si's, and 10% of H's). ", "in_order": [{"state": "the surface before the step", "is": "a minimum", "bonded_neighbours_Å": {"Mo20": "S16 2.37, S1 2.39, S4 2.39, S33 2.39, S36 2.40", "S43": "Mo27 2.39, Mo31 2.39, Mo26 2.43"}, "bader_charges_e": {"Mo20": 1.14, "S43": -0.67}, "gap_eV": {"r²SCAN+rVV10": 1.22, "HSE06-D3(BJ)": 1.68}, "band_edges_from_the_vacuum_eV": {"r²SCAN+rVV10": {"highest_filled": -6.07, "lowest_empty": -4.85}, "HSE06-D3(BJ)": {"highest_filled": -6.28, "lowest_empty": -4.6}}, "dipole_e_Å": 0.0}, {"state": "the arriving gas", "is": "a molecule of HF", "lengths_Å": {"F48–H49": 0.92}, "stiff_vibrations_per_cm": [4055], "bonded_neighbours_Å": {"F48": "H49 0.92", "H49": "F48 0.92"}, "bader_charges_e": {"F48": -0.77, "H49": 0.77}, "homo_lumo_gap_eV": {"r²SCAN+rVV10": 9.72, "HSE06-D3(BJ)": 10.73}}, {"state": "the path's start", "is": "a minimum", "energy_eV": -0.23, "lengths_Å": {"F48–H49": 0.93, "Mo20–F48": 3.86, "S43–H49": 3.23}, "stiff_vibrations_per_cm": [3732], "bonded_neighbours_Å": {"Mo20": "S16 2.37, S4 2.39, S1 2.39, S36 2.39, S33 2.39", "S43": "Mo27 2.39, Mo31 2.39, Mo26 2.43", "F48": "H49 0.93", "H49": "F48 0.93"}, "bader_charges_e": {"Mo20": 1.12, "S43": -0.65, "F48": -0.81, "H49": 0.74, "sum over the atoms from the gas": -0.07}, "gap_eV": {"r²SCAN+rVV10": 1.22, "HSE06-D3(BJ)": 1.7}, "dipole_e_Å": -0.25}, {"state": "the saddle", "is": "a saddle", "energy_eV": 0.27, "lengths_Å": {"F48–H49": 1.18, "Mo20–F48": 2.25, "S43–H49": 2.82}, "imaginary_wavenumber_per_cm": 777, "bonded_neighbours_Å": {"Mo20": "F48 2.25, S36 2.39, S33 2.39, S1 2.40, S4 2.40, S16 2.43", "S43": "Mo31 2.38, Mo27 2.39, Mo26 2.42", "F48": "H49 1.18, Mo20 2.25", "H49": "F48 1.18, Mo32 2.12, Mo31 2.13"}, "bader_charges_e": {"Mo20": 1.31, "S43": -0.65, "F48": -0.69, "H49": 0.2, "sum over the atoms from the gas": -0.49}, "gap_eV": {"r²SCAN+rVV10": 1.33, "HSE06-D3(BJ)": 1.8}, "dipole_e_Å": -0.05, "other_bonds_since_the_reactants": "Mo31–H49 and Mo32–H49 formed"}, {"state": "the path's end", "is": "a minimum", "energy_eV": -0.14, "lengths_Å": {"F48–H49": 1.85, "Mo20–F48": 2.03, "S43–H49": 2.46}, "stiff_vibrations_per_cm": [1379], "bonded_neighbours_Å": {"Mo20": "F48 2.03, S33 2.38, S36 2.38, S4 2.41, S1 2.41, S16 2.44", "S43": "Mo31 2.38, Mo26 2.41, Mo27 2.41", "F48": "Mo20 2.03", "H49": "Mo32 1.82, Mo31 1.83"}, "bader_charges_e": {"Mo20": 1.43, "S43": -0.62, "F48": -0.69, "H49": -0.26, "sum over the atoms from the gas": -0.95}, "gap_eV": {"r²SCAN+rVV10": 1.37, "HSE06-D3(BJ)": 1.84}, "dipole_e_Å": -0.07, "other_bonds_since_the_reactants": "Mo31–H49 and Mo32–H49 formed"}]}, "structures": {"about": "Positions in Å of the reacting groups and the atoms that hold them, with the vacuum along +z. The minima and saddles are r²SCAN+rVV10's. The slab is periodic in its plane, so two bonded atoms may be printed a cell apart.", "the path's start": "S1 -4.76 11.91 6.05; S4 -3.20 9.20 6.05; S16 -6.36 9.18 6.01; Mo20 -4.82 10.07 7.57; Mo26 -7.94 4.61 7.64; Mo27 -9.51 7.36 7.61; Mo31 -6.36 7.39 7.57; Mo32 -7.91 10.07 7.57; S33 -4.82 11.86 9.16; S36 -3.27 9.17 9.16; S43 -7.91 6.50 9.16; F48 -6.36 9.18 10.99; H49 -6.35 9.19 10.06", "the saddle": "S1 -4.76 11.91 6.05; S4 -3.22 9.24 6.05; S16 -6.33 9.22 6.02; Mo20 -4.77 10.12 7.66; Mo26 -7.95 4.63 7.55; Mo27 -9.54 7.37 7.51; Mo31 -6.44 7.39 7.49; Mo32 -7.97 10.05 7.49; S33 -4.75 11.99 9.14; S36 -3.15 9.20 9.14; S43 -7.96 6.51 9.09; F48 -5.86 9.49 9.52; H49 -6.69 9.02 8.84", "the path's end": "S1 -4.76 11.91 6.05; S4 -3.21 9.23 6.05; S16 -6.32 9.22 6.07; Mo20 -4.73 10.14 7.68; Mo26 -7.95 4.62 7.55; Mo27 -9.55 7.35 7.50; Mo31 -6.45 7.36 7.52; Mo32 -8.00 10.04 7.51; S33 -4.73 12.01 9.15; S36 -3.11 9.21 9.15; S43 -7.99 6.46 9.10; F48 -5.76 9.53 9.32; H49 -7.20 8.72 8.48"}, "run_times": ["search for the step's paths with the learned potential PET-MAD and D3(BJ) (49 atoms): 531 s on 16 vCPUs (Intel Xeon).", "starts for a second search with the learned potential PET-MAD and D3(BJ) (49 atoms): 109 s on 8 vCPUs (AMD EPYC).", "searches for saddles and their ends with a learned potential, and not DFT (49 atoms): 34 s on one shared H100.", "single points on a second search's paths with the learned potential PET-MAD and D3(BJ) (49 atoms): 46 s on 4 vCPUs (AMD EPYC).", "r²SCAN+rVV10 relaxation in VASP, with the learned potential PET-MAD choosing the steps, 4 runs (47 to 49 atoms): 470 to 1,024 s each on 32 vCPUs (AMD EPYC).", "r²SCAN+rVV10 single point in VASP, after a rough start in RPBE, 7 runs (47 to 49 atoms): 1,627 to 3,223 s each on 32 vCPUs (AMD EPYC).", "r²SCAN+rVV10 relaxation of a molecule in VASP, with the learned potential PET-MAD choosing the steps (2 atoms): 112 s on 8 vCPUs (AMD EPYC).", "r²SCAN+rVV10 single point of a molecule in VASP, after a rough start in RPBE (2 atoms): 94 s on 8 vCPUs (AMD EPYC).", "r²SCAN+rVV10 search for saddles and their ends in VASP, with the learned potential PET-MAD choosing the steps (49 atoms): 3,969 s on 32 vCPUs (AMD EPYC).", "search for the lowest product with the learned potential PET-MAD and D3(BJ) (49 atoms): 185 s on 16 vCPUs (AMD EPYC).", "rev-vdW-DF2 single point of a molecule in VASP, after a rough start in RPBE (2 atoms): 34 s on 8 vCPUs (AMD EPYC).", "RPBE single point of a molecule in VASP, after a rough start in RPBE (2 atoms): 20 s on 8 vCPUs (AMD EPYC).", "HSE06-D3(BJ) single point of a molecule in VASP, after a rough start in RPBE (2 atoms): 30 s on 8 vCPUs (AMD EPYC).", "rev-vdW-DF2 single point in VASP, after a rough start in RPBE, 4 runs (47 to 49 atoms): 672 to 1,044 s each on 16 vCPUs (Intel Xeon).", "RPBE single point in VASP, after a rough start in RPBE, 4 runs (47 to 49 atoms): 691 to 794 s each on 16 vCPUs (AMD EPYC, Intel Xeon).", "HSE06-D3(BJ) single point in VASP, after a rough start in RPBE, 4 runs (47 to 49 atoms): 3,330 to 5,580 s each on 32 vCPUs (AMD EPYC, Intel Xeon).", "r²SCAN+rVV10 force constants by finite differences in VASP, 4 runs (47 to 49 atoms): 4,725 to 6,810 s each on 32 vCPUs (AMD EPYC, Intel Xeon).", "r²SCAN+rVV10 force constants by finite differences in VASP (2 atoms): 263 s on 8 vCPUs (AMD EPYC)."]}